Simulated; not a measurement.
{"formula": "La2MgTcO6", "space_group": "C2/m", "property": "altermagnetism and spin splitting", "method": {"name": "r²SCAN", "program": "dft", "known_error": "Its classing of a given order agreed with a second analysis for all 137 antiferromagnets in our tests, so it is as sure as the calculated order and structure."}, "notes": ["These values belong to the calculated collinear order, which may well not be the real one, and another order would have others.", "The remaining notes are on the crystal's structure and ground state.", "r²SCAN can choose the wrong magnetic order, or give one to a crystal that really has none."], "caution": "The crystal's structure or ground state is in some doubt; see the notes after the results.", "structure": {"cell": {"a": 9.731, "b": 5.573, "c": 5.647, "beta": 125.47}, "sites": [["La", "4i", 0.2503, 0, 0.7611], ["Mg", "2a", 0, 0, 0], ["Tc", "2d", 0, 0.5, 0.5], ["O", "4i", 0.254, 0, 0.3442], ["O", "8j", 0.0506, 0.2518, 0.7979]], "relaxed_in": "r²SCAN", "starting_structure": "a calculated one from the Open Quantum Materials Database"}, "values": {"is_altermagnet": false, "largest_spin_moment_within_a_sphere_μB": 1.65}, "ground_state": {"method": "r²SCAN", "program": "dft", "energy_above_hull_meV_per_atom": 9, "magnetic_order": "antiferromagnetic"}, "notes_on_the_results": {"notes": ["In the calculated order, spins are opposed in all of the Tc–Tc pairs at 5.57 Å and in half at 5.61 Å. The real crystal's pattern can be another.", "It isn't an altermagnet, since a translation takes one spin's atoms to the other's, which makes the two spins' bands the same at every k-point. None of the orders that were searched is one.", "The remaining notes are on the crystal's structure and ground state.", "The crystal lies 9 meV per atom above another structure of this formula, one from our own calculations in space group P2_1/c.", "Without a U, the gap in r²SCAN of a compound with moments on an open d shell can be several times too narrow."]}}